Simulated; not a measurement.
{"formula": "FeAgGa", "space_group": "P4/nmm", "property": "plasma frequency and Fermi velocity", "method": {"name": "r²SCAN", "program": "The DFT code and BoltzTraP2 26.3.1", "known_error": "In our tests on 28 metals, its plasma frequencies missed the measured ones by 13% in the median and were mostly too high, most of all in the magnets Fe and FeSn, at 1.7 and 2.6 times the measured."}, "notes": ["BoltzTraP2 interpolated the bands from 546 irreducible k-points. The sums over the Fermi surface are at 300 K, without spin–orbit coupling. The plasma frequency is Drude's, unscreened. All electrons are taken to have one mean free path λ, which isn't calculated. Correlations that make electrons heavier are left out.", "These are the figures of the magnetic order that is given, and can change much with that order.", "The remaining notes are on the crystal's structure and ground state.", "r²SCAN puts the magnetic metals Cr, Fe and Co too low in energy beside many of their compounds, so one that has been made can seem unstable, most of all where that element is among its competing phases.", "r²SCAN can give a metal moments that are too large, or that the real one lacks, and can choose the wrong order."], "values": {"plasma_frequency_eV": 6.02, "rms_fermi_velocity_1e5_m_per_s": 8.52, "resistivity_times_mean_free_path_1e-16_ohm_m2": 12.5, "lowest_plasma_frequency_eV": 5.53, "highest_plasma_frequency_eV": 6.25, "resistivity_times_mean_free_path_along_best_axis_1e-16_ohm_m2": 11.3, "resistivity_times_mean_free_path_along_worst_axis_1e-16_ohm_m2": 15.9, "spin_polarisation_of_current_percent": 55}, "structure": {"origin_choice": 2, "cell": {"a": 2.999, "c": 9.67}, "sites": [["Fe", "2c", 0.25, 0.25, 0.0659], ["Ag", "2c", 0.25, 0.25, 0.3956], ["Ga", "2c", 0.25, 0.25, 0.7918]], "relaxed_in": "r²SCAN", "starting_structure": "a calculated one from the Alexandria database"}, "ground_state": {"method": "r²SCAN", "program": "dft", "energy_above_hull_meV_per_atom": 38, "magnetic_order": "ferromagnetic"}, "notes_on_the_results": {"notes": ["The plasma frequency is 6.25 eV in the ab plane and 5.53 along c, with a root mean square of 6.02.", "The resistivity times λ is 11.3 × 10⁻¹⁶ Ω m² in the ab plane and 15.9 along c, with a harmonic mean of 12.5.", "The mean plasma frequency is 5.30 eV for the majority spin and 2.84 eV for the minority spin, which add in squares. In these sums the two spins have 0.15 and 0.12 states per eV and atom, with root-mean-square velocities of 10.1 and 5.99 × 10⁵ m/s. With one relaxation time, the current's spin polarisation is 55%, in favour of the majority spin."]}, "run_times": {"this_property": ["r²SCAN single point with band energies, 5 runs (6 atoms, 1,152 k-points, spin-polarised): from 8 s (bands at 98 k-points) to 24 s (bands at 320 k-points) on 16 vCPUs, summing to 80 s.", "BoltzTraP2, band interpolation and Boltzmann transport, 3 runs (6 atoms, 9 bands): from 26 s (98 irreducible k-points) to 41 s (546 irreducible k-points) on 4 vCPUs (AMD EPYC), summing to 95 s.", "Together these used 28 vCPU-minutes."]}}